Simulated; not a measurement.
{"formula": "GaAlAs2", "space_group": "I-42d", "property": "barrier to an ion's migration", "of": {"ion": "Al", "charge": 3, "mechanism": "interstitial", "path": "the easiest that leads in all three directions"}, "method": {"name": "r²SCAN in a supercell, on paths from nudged elastic bands in the learned potential PET-MAD", "program": "The DFT code, with UPET 0.3.1 and ASE 3.30 for the paths", "known_error": "For insulators' own interstitials we have compared only four barriers with measurements, and plain r²SCAN was 0.2 to 0.4 eV too low for F in three fluorites, and 0.06 for Ag in AgBr; the highest of those barriers is about 1.0 eV."}, "notes": ["The barrier is the least energy, above the lowest form of one isolated interstitial, at which the hops that were found join into one network in three directions. The energy to make the interstitial, its binding to other defects, and zero-point motion are left out.", "The supercell has 64 atoms and repeats every 11.3 Å, with the crystal's lattice held. The interstitial is made by adding Al³⁺, against a uniform background charge, so no polaron goes with it. A real interstitial may take a lower charge than that.", "The potential's own figures, the hops' lengths and the size corrections come from structures that the learned potential PET-MAD relaxed and DFT didn't. The potential was trained on r²SCAN, and has no notion of charge.", "Each energy has its own size correction, for the strain between the defect and its periodic copies, which the potential finds in a cell of 320 atoms.", "The search follows a limited number of forms and hops, and can miss a lower path.", "Fixed settings of the search for hops, unless a run says otherwise: BFGS relaxes the defect's forms to 0.015 eV/Å or for 150 steps, whichever comes first. Each hop is first relaxed halfway along, in up to 5 of the roomiest ways past the atoms in between. Only hops that may bear on a barrier, and a few more, get a band, by one of those ways. Another way gets one only if its middle lies below that band's top, so a lower way can be missed. A band starts with 5 to 9 images between its ends, and has springs of 1 eV/Å² and the improved tangent. FIRE moves it to 0.3 eV/Å or for 25 steps, and then, with its top image climbing and looser limits for the others, to 0.04 eV/Å or for 80 steps. A band that passes a resting place is split there. A top image that hasn't settled is then moved on its own, by BFGS. A hop is given up if its ends relax to other places, if over 0.12 eV/Å is left on its top image, or if an atom jumps over 2.2 Å between images. In a larger cell BFGS relaxes each form and saddle to 0.01 eV/Å or for 110 steps, with a saddle kept from moving along its unstable mode, or along its band if none is found. It counts as lost there if its fastest atom's distance to one of its 4 nearest neighbours changes by over 0.3 Å. Any band still running 120 minutes into the search is stopped, and so is any relaxation at 180 minutes.", "Fixed settings of the denser bands in PET-MAD: up to 12 hops that still have no saddle, and may decide the easiest path or the barrier that was asked for, get such bands from two starts, and keep the lower. Those have 7 to 35 images between their ends, whatever number the run has set, and springs of 5 eV/Å². FIRE moves them whole for up to 250 steps, and only then do their top images climb, by BFGS. They are given up 220 minutes into the search, and in this potential the search's other two limits on time are 180 minutes longer than usual.", "Fixed settings of DFT's correction of a hop: it takes up to 10 quasi-Newton steps, which start from the potential's force constants and move no atom over 0.2 Å. They end once the next is predicted to change the energy by under 0.02 eV, or 0.06 after the last that is allowed, and that change is added. A saddle whose first forces reach 0.15 eV/Å (rms) is also tested by a step off it, if any step is left.", "The remaining notes are on the crystal's structure and ground state.", "The gap in r²SCAN is typically 20 to 30% too narrow, by our tests."], "values": {"barrier_in_all_three_directions_eV": 1.04, "hops_calculated_in_DFT": [{"between": "form A and form B", "length_Å": 2.37, "direction": "along ⟨221⟩", "saddle_above_the_lowest_form_eV": 1.01}, {"between": "form A and form B", "length_Å": 2.55, "direction": "along ⟨221⟩", "saddle_above_the_lowest_form_eV": 1.04}], "neighbours_of_the_moving_ion": {"at_the_limiting_saddle": "3 As at 2.44 Å, 1 Ga at 2.59 Å and 2 Al at 2.64 Å", "nearest_other_atom_there": "Ga at 3.43 Å", "nearest_As_there_had_they_not_moved": "2.38 to 2.45 Å"}, "size_correction_in_the_barrier_eV": 0.02, "by_the_learned_potential_alone": {"barrier_in_all_three_directions_eV": 0.96, "energies_along_the_limiting_hop_without_size_correction_eV": [0.0, 0.27, 0.75, 0.93, 0.67, 0.31, 0.2], "limiting_hop_bows_by_Å": 0.0}}, "structure": {"cell": {"a": 5.672, "c": 11.349}, "sites": [["Ga", "4a", 0, 0, 0], ["Al", "4b", 0, 0, 0.5], ["As", "8d", 0.2501, 0.25, 0.125]], "relaxed_in": "r²SCAN", "starting_structure": "a calculated one from the Alexandria database"}, "ground_state": {"method": "r²SCAN", "program": "dft", "energy_above_hull_meV_per_atom": 4, "magnetic_order": "none"}, "notes_on_the_results": {"notes": ["As the potential relaxes it, without DFT, the interstitial can rest in several forms. Form A is at (0.50, 0.00, 0.00), with 4 As at 2.49 Å, 3 Al at 2.94 Å and 3 Ga at 2.98 Å. Form B, which is 0.29 eV higher, is at (0.25, 0.27, 0.37), with 2 Ga at 2.61 Å, 2 Al at 2.65 Å and 6 As at 2.73 to 2.99 Å.", "On the potential's interstitial and saddle, r²SCAN found forces of 0.18 eV/Å (rms). Relaxing them in r²SCAN moved atoms by up to 0.26 Å. That took 1 step for the interstitial and 2 steps for the saddle.", "Of 4 candidate hops, the potential has a finished band for each. With no correction for the cell's size, it has the limiting hop's top at 0.93 eV. The lowest hops that this calculation left to the potential are one from form B to form B, in which 2 atoms move together, by 2.53 and 2.53 Å, with its top at 1.37 eV; another from form B to form B, in which 2 atoms move together, by 2.53 and 2.53 Å, at 1.38 eV.", "The easiest path, which crosses the crystal along a, or along a like direction in a separate row, takes 1.01 eV, by a calculation that rests partly on structures which only the potential relaxed.", "In the supercell the potential has 0.87 eV for the saddle that limits its own easiest path, and on the same structures, with no atom moved, a second potential, PET-OMat, has 0.84 eV."]}, "run_times": {"this_property": ["The learned potential PET-MAD, relaxations and nudged elastic bands for an interstitial's hops, then single points of the smaller cell in PET-OMat (65 atoms, at least 4 paths, minima and saddles relaxed again with 321 atoms): 2.0 min on 16 vCPUs (AMD EPYC).", "The learned potential PET-MAD, finite-difference Hessian to precondition DFT's steps, 3 runs (65 atoms): 39 to 49 s each on 4 vCPUs (Intel Xeon), summing to 2.3 min.", "r²SCAN single point, 2 runs (65 atoms, 1 k-point, charged cell): 48 to 50 s each on 4 vCPUs (AMD EPYC).", "r²SCAN single point, 8 runs (65 atoms, 1 k-point, charged cell): 27 to 42 s each on 4 vCPUs (AMD EPYC), summing to 4.3 min.", "Together these used 65 vCPU-minutes."]}}